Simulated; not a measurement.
{"formula": "Pb2Cu(AsO4)2", "space_group": "C2/m", "property": "refractive index and optical absorption", "method": {"name": "r²SCAN by independent particles, moved to HSE06's gap, without excitons, local fields, phonons or spin–orbit coupling", "program": "dft", "known_error": "We have no test on magnets, and in our tests on 54 other crystals with direct gaps over 1.2 eV, it missed the refractive index measured below the gap by 3% on average."}, "notes": ["The onsets share the error of HSE06's gap. In our tests on nine magnetic oxides of copper, HSE06's gap was always wider than the measured one, by 1.4 eV on average.", "The remaining notes are on the crystal's structure and ground state.", "r²SCAN binds monovalent Cu in oxides too weakly against divalent Cu and the metal, by about 0.1 eV for each Cu atom in our test against measurement. So it makes Cu₂O unstable against CuO and Cu, though the real one is stable.", "r²SCAN can choose the wrong magnetic order, or give one to a crystal that really has none."], "caution": "Some of these results are doubtful; see the notes after them.", "values": {"refractive_index_at_long_wavelengths": 1.87, "electronic_permittivity": 3.5, "refractive_index_at_589_nm": 1.91, "refractive_index_at_589_nm_by_polarisation": {"along c": 1.87, "perpendicular to the bc plane": 1.91, "along b": 1.94}, "birefringence_at_long_wavelengths": 0.057, "birefringence_at_589_nm": 0.077, "abbe_number": 32, "onset_of_direct_absorption_at_1_per_μm_eV": 3.96, "onset_above_band_gap_eV": 0.1, "onset_of_direct_absorption_at_10_per_μm_eV": 3.96, "direct_absorption_at_589_nm_per_μm": 0, "efficiency_of_an_ideal_solar_cell_0.5_μm_thick_by_direct_absorption_percent": 0.0}, "structure": {"cell": {"a": 11.833, "b": 5.276, "c": 6.885, "beta": 106.72}, "sites": [["Pb", "4i", 0.3399, 0, 0.283], ["Cu", "2a", 0, 0, 0], ["As", "4i", 0.3556, 0, 0.7956], ["O", "4i", 0.216, 0, 0.6457], ["O", "4i", 0.4496, 0, 0.6523], ["O", "8j", 0.1247, 0.2463, 0.0441]], "relaxed_in": "r²SCAN", "starting_structure": "a calculated one, made by putting other elements into a structure from the Materials Project or the Crystallography Open Database and relaxing it with the learned potential PET-OMat"}, "ground_state": {"method": "r²SCAN", "program": "dft", "energy_above_hull_meV_per_atom": 13, "magnetic_order": "antiferromagnetic"}, "notes_on_the_results": {"notes": ["Every transition is moved up by 2.07 eV, which makes the least direct gap 3.96 eV, as in HSE06. The band gap in HSE06 is 3.86 eV, and without phonons nothing is absorbed between the two.", "The transition across r²SCAN's least direct gap is weak: its Kane energy 2|p|²/m is 0.20 eV, as a mean over polarisations. The first transition at that point whose mean Kane energy is 1 eV or more lies 3.00 eV higher. But absorption is strong just above that gap, so the transition across the least direct gap doesn't describe the edge.", "The polarisations' onsets lie close together: their spread, from where one reaches 1 per μm to where all do, is 0.07 eV.", "Up to 11 eV, the mean ε₂, smoothed by 0.1 eV, has peaks of 1.2 at 5.4 eV, 4.1 at 7.9 eV, 4.3 at 8.6 eV and 4.3 at 9.6 eV.", "The shift exceeds the gap that it corrects, so the strength of the absorption near the edge is uncertain. Where that absorption is strong, the index is uncertain too, even at long wavelengths. In a magnet one shift for all transitions is crude, and those within an ion's own shell, which colour many such crystals, are missing. If p, d or f levels of Pb form a band edge, spin–orbit coupling mixes them, which can brighten a weak or forbidden transition, though not one that parity forbids.", "The remaining notes are on the crystal's structure and ground state.", "Without a U, the gap in r²SCAN of a compound with moments on an open d shell can be several times too narrow."]}, "run_times": {"this_property": ["HSE06 single point with band energies, 2 runs (26 atoms, 24 k-points, spin-polarised): 70 s (bands at 1 k-point) and 1.8 min (bands at 6 k-points) on 16 vCPUs (Intel Xeon).", "r²SCAN single point with independent-particle optics (26 atoms, 120 k-points, 210 bands, k·p interpolation between the k-points, spin-polarised): 4.7 min on 16 vCPUs (Intel Xeon).", "r²SCAN single point with independent-particle optics (26 atoms, 120 k-points, 1 k-point for the optics, 39 empty bands, spin-polarised): 1.8 min on 16 vCPUs (Intel Xeon).", "Together these used 2.5 vCPU-hours."]}}